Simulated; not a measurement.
{"title": "The binding of Ti–C pairs in Mo", "host": {"structure": "body-centred cubic", "space_group": "Im-3m (229)", "sites_in_the_supercell": 108, "its_shortest_side_Å": 13.4}, "method": "Plane-wave PAW DFT in VASP 6.6.1, at 0 K and with no zero-point energy, in one periodic supercell of the ideal crystal. The learned potential PET-MAD proposed starts, and r²SCAN relaxed them. PBEsol and RPBE are single points on those structures, scaled to each one's own volume, and might themselves prefer others. All three share r²SCAN's corrections for a denser k-mesh and for elastic images. Relaxations were at a fixed lattice, at 420 eV on a 2×2×2 Γ-centred mesh. The pairs' began shaken, and any symmetry that they nearly ended with was then made exact. The guests' values are from final single points at 500 eV, on a 3×3×3 Γ-centred mesh, with Gaussian smearing of 0.2 eV extrapolated to none. The denser mesh is 5×5×5 Γ-centred, with r²SCAN's density held, so VASP warns of its stress and forces, which aren't used. The potential relaxed 37 placings of the pair, and r²SCAN 3 of those: the nearest few, and the potential's lowest. So a lower form, or a bound one further apart, can have been missed. Sites are compared without the correction for images, with a replaced atom going to the bulk. Alone, Ti was first relaxed without spin, and then given a starting moment in the final point. No lone moment over 0.15 μB lasted, and the pairs ran without spin. A run with spin began with a few cycles of PBEsol+U, which aren't meant to converge, so that its moments started full. No value has a U.", "definitions": "A binding energy is the total energy of the two lone guests' cells, less that of the pair's cell and the perfect one, so it's positive where they attract. It's corrected for each cell's elastic energy with its periodic images, by point dipoles in an anisotropic continuum, from r²SCAN's stresses and stiffness in all three methods. Each guest is on the site that r²SCAN found lowest for it alone, of those listed as tried, and may shift in a pair. Only the lowest place of each sort is given, and another, such as a second kind of void, can lie within 0.03 eV. The host lacks only the atoms that the guests replace. No further vacancy, antisite or third guest takes part, and nothing precipitates, though any of those may lie far lower. Spins are collinear, with no spin–orbit coupling. A relaxation volume is that by which the free crystal would swell, and a moment is that in the atom's own sphere. A guest's neighbours are the host's atoms up to 0.35 Å beyond its nearest. A lone guest's offset of under 0.1 Å from its site may only be left from a shaken start.", "lab_check": "Pairs of a substitutional and an interstitial guest missed our mark against measurements. For O with Ti, V and Ta in Nb, r²SCAN binds too weakly by 0.19, 0.14 and 0.24 eV (27, 25 and 80%), so its mean error is 37% of their mean binding, where the mark was 30%. The signs and the order are right. Those measurements (Lauf and Altstetter, Acta Metall. 27, 1979) rest on a model of trapping in alloys of a few per cent. No other host, and no interstitial but O, was checked.", "known_errors": "The cell's size is probably the largest error. Going from 108 to 256 atoms moved r²SCAN's binding energy of the closest pair by 0.004 eV (2%) for Al–Al in Cu and 0.005 (10%) for Cu–Cu in Al, but by 0.08 (48%) for Ti–O in Al, whose greatest fell by 0.06 (60%). So one of under about 0.1 eV may be the cell's, even where the methods agree. Relaxing at the coarser settings can leave 0.02 eV, which is 20% of a weak binding of 0.1 eV. In five cases, denser meshes moved r²SCAN's by up to 0.024 eV (at most 14% of a case's largest), and the other two methods', with the shared correction, by up to 0.04 (at most 42%). In two, a higher cutoff with harder datasets moved them by up to 0.008 eV (5%). Those tests moved a lone guest's relaxation volume by up to 1.3 Å³ (20%). A harder search with the same potential, from another seed, found no lower pair in 6 of 6 cases. All these tests were in Al or Cu, but for one of the self-consistent mesh in Mo. Halving the smearing moves a binding energy by 0.005 eV on average (5% of a weak one), and by up to 0.025. No second code has repeated these values.", "host's_volume_per_atom_Å³": {"r²SCAN": 15.7, "PBEsol": 15.36, "RPBE": 16.04}, "lone_guests_in_r²SCAN": {"Ti": {"site": "in place of Mo", "neighbours_Å": "8 Mo at 2.75", "off_its_site_Å": 0.0, "Bader_charge": 1.21, "moment_μB": 0.0, "relaxation_volume_Å³": -0.2, "principal_elastic_dipoles_eV": [-0.3, -0.3, -0.3]}, "C": {"site": "between the sites", "other_sites_tried_eV_above_it": {"off-centre in a vacancy of Mo": 1.43}, "neighbours_Å": "2 Mo at 1.95, 4 Mo at 2.18", "Bader_charge": -1.49, "relaxation_volume_Å³": 8.7, "principal_elastic_dipoles_eV": [8.5, 8.5, 27.2]}}, "pairs": [{"distance_Å": 1.93, "binding_energy_eV": {"r²SCAN": 0.308, "PBEsol": 0.272, "RPBE": 0.222}, "of_which_the_corrections_eV": {"for_images": -0.007, "to_the_densest_mesh": -0.004}, "r²SCAN": {"shared_neighbours": 4, "change_in_relaxation_volume_Å³": -0.9, "host's_largest_move_Å": 0.35, "Ti": {"neighbours_Å": "4 Mo at 2.61, 1 Mo at 2.87, 4 Mo at 2.91", "off_its_site_Å": 0.37, "Bader_charge": 1.25}, "C": {"neighbours_Å": "1 Mo at 1.95, 4 Mo at 2.18", "Bader_charge": -1.55}}}, {"distance_Å": 2.19, "binding_energy_eV": {"r²SCAN": 0.24, "PBEsol": 0.187, "RPBE": 0.197}, "of_which_the_corrections_eV": {"for_images": 0.0, "to_the_densest_mesh": -0.002}, "r²SCAN": {"shared_neighbours": 4, "change_in_relaxation_volume_Å³": 0.2, "host's_largest_move_Å": 0.36, "Ti": {"neighbours_Å": "4 Mo at 2.76, 2 Mo at 2.79, 2 Mo at 2.91, 2 Mo at 3.08", "off_its_site_Å": 0.06, "Bader_charge": 1.28}, "C": {"neighbours_Å": "2 Mo at 1.94, 1 Mo at 2.17, 2 Mo at 2.19", "Bader_charge": -1.54}}}, {"distance_Å": 3.52, "binding_energy_eV": {"r²SCAN": 0.083, "PBEsol": 0.073, "RPBE": 0.07}, "of_which_the_corrections_eV": {"for_images": 0.001, "to_the_densest_mesh": -0.002}, "r²SCAN": {"shared_neighbours": 2, "change_in_relaxation_volume_Å³": 0.1, "host's_largest_move_Å": 0.38, "Ti": {"neighbours_Å": "2 Mo at 2.74, 4 Mo at 2.75, 2 Mo at 2.76", "off_its_site_Å": 0.02, "Bader_charge": 1.21}, "C": {"neighbours_Å": "2 Mo at 1.95, 2 Mo at 2.18, 2 Mo at 2.19", "Bader_charge": -1.5}}}], "greatest_binding_energy_of_these_eV": {"r²SCAN": 0.308, "PBEsol": 0.272, "RPBE": 0.222}, "the_methods'_agreement": {"the_closest_form": "attracts in r²SCAN, PBEsol and RPBE", "each_method's_lowest_form": "attracts in r²SCAN, PBEsol and RPBE", "methods_that_prefer_another_form_than_r²SCAN's_by_over_0.02_eV": "none"}, "pairing_constant": {"about": "The number of pairs over the product of the lone guests' numbers, all three counted per host atom, in a dilute solution at equilibrium. It's summed over the listed forms that bind, each by its number of orientations, and has no vibrational or magnetic entropy, so it's good only to an order of magnitude at best. It's less sure where a lone guest rattles on its site, as F does in Cu, whose 24 orientations could as well count as one. The guests may not move fast enough to reach it.", "log10_at_100_°C": {"r²SCAN": 4.6, "PBEsol": 4.0, "RPBE": 3.6}, "log10_at_400_°C": {"r²SCAN": 2.8, "PBEsol": 2.5, "RPBE": 2.4}}, "atoms_near_r²SCAN's_lowest_pair_Å": "Ti 0.00 0.00 0.00; C 0.00 -1.93 0.00; Mo 0.00 -3.88 0.00; Mo -1.54 -1.93 1.54; Mo 1.54 -1.93 -1.54; Mo 1.54 -1.93 1.54; Mo -1.54 -1.93 -1.54; Mo 1.61 1.28 1.61; Mo -1.61 1.28 1.61; Mo -1.61 1.28 -1.61; Mo 1.61 1.28 -1.61; Mo 0.00 2.87 0.00; Mo 3.15 -0.34 0.00; Mo -3.15 -0.34 0.00; Mo 0.00 -0.34 3.15; Mo 0.00 -0.34 -3.15", "doubts": ["Some of these results are doubtful; see the notes after them."], "notes_on_the_results": {"doubts": ["r²SCAN's binding energy is still +0.08 eV in the farthest form, so further shells, and the guests' periodic images, may matter too."]}, "run_times": ["a reference's energy against its size, by r²SCAN in VASP (1 atoms): 62 s on 32 vCPUs (AMD EPYC).", "a reference's energy against its size, by PBEsol in VASP (1 atoms): 46 s on 32 vCPUs (AMD EPYC).", "a reference's energy against its size, by RPBE in VASP (1 atoms): 48 s on 32 vCPUs (AMD EPYC).", "a relaxation by r²SCAN at the quick settings, in VASP, 9 runs (108 to 109 atoms): 2,053 to 13,450 s each on 32 vCPUs (AMD EPYC).", "the strained host, for its stiffness, by r²SCAN in VASP, 6 runs (1 atoms): 311 to 1,766 s each on 32 vCPUs (AMD EPYC).", "tests of the perfect cell for a distortion and a moment, by r²SCAN in VASP (108 atoms): 12,443 s on 32 vCPUs (AMD EPYC).", "a single point by r²SCAN at the final settings, and on a denser mesh with its density held, in VASP, 7 runs (108 to 109 atoms): 4,574 to 12,807 s each on 32 vCPUs (AMD EPYC, Intel Xeon).", "a search with the learned potential PET-MAD, 6 runs: 36 to 109 s each on 8 vCPUs (AMD EPYC).", "a single point by PBEsol at the final settings, in VASP, 6 runs (108 to 109 atoms): 753 to 2,161 s each on 32 vCPUs (AMD EPYC, Intel Xeon).", "a single point by RPBE at the final settings, in VASP, 6 runs (108 to 109 atoms): 889 to 2,938 s each on 32 vCPUs (AMD EPYC, Intel Xeon)."]}